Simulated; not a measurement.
{"formula": "Al2Te2IBr", "space_group": "Cm", "property": "electric field gradients and quadrupole couplings", "method": {"name": "r²SCAN+rVV10", "program": "dft", "known_error": "In our tests on 74 crystals, 83 quadrupole couplings of various elements lay typically 10% from the measured ones, and within 25% four times in five, though small ones can be far off."}, "notes": ["The gradients are for atoms at rest. Vzz is the tensor's principal value of largest size. A coupling is the size of eQVzz/h, for the isotope's tabulated quadrupole moment Q (Stone, IAEA, INDC(NDS)-0833, 2021). A site's number counts its element's sites in the structure's order.", "Spin–orbit coupling is left out, which can move the gradients at and beside Te and I. In our tests it moved some heavy elements' by next to nothing, and Bi's in Bi₂Se₃ by over half.", "The remaining notes are on the crystal's structure and ground state.", "The gap in r²SCAN+rVV10 is typically 20 to 30% too narrow, by our tests.", "With spin–orbit coupling a gap in r²SCAN+rVV10 is usually too narrow, so it needn't be nearer the real one than the gap without."], "caution": "The crystal's structure or ground state is in some doubt; see the notes after the results.", "structure": {"cell": {"a": 15.705, "b": 4.085, "c": 6.686, "beta": 94.14}, "sites": [["Al", "2a", 0, 0, 0], ["Al", "2a", 0.3394, 0, 0.0816], ["Te", "2a", 0.4985, 0, 0.2542], ["Te", "2a", 0.8406, 0, 0.8272], ["I", "2a", 0.2283, 0, 0.3291], ["Br", "2a", 0.1006, 0, 0.7725]], "relaxed_in": "r²SCAN+rVV10", "starting_structure": "a calculated one from the Open Quantum Materials Database"}, "values": {"sites": {"Al1": {"Vzz_1e21_V_per_m2": -1.45, "asymmetry": 0.02, "isotope": "27Al", "quadrupole_coupling_size_MHz": 5.13, "highest_NQR_line_MHz": 1.54}, "Al2": {"Vzz_1e21_V_per_m2": -1.09, "asymmetry": 0.04, "isotope": "27Al", "quadrupole_coupling_size_MHz": 3.88, "highest_NQR_line_MHz": 1.16}, "Te1": {"Vzz_1e21_V_per_m2": 9.08, "asymmetry": 0.7}, "Te2": {"Vzz_1e21_V_per_m2": 9.05, "asymmetry": 0.65}, "I": {"Vzz_1e21_V_per_m2": 50.5, "asymmetry": 0.12, "isotope": "127I", "quadrupole_coupling_size_MHz": 840, "highest_NQR_line_MHz": 251}, "Br": {"Vzz_1e21_V_per_m2": 30.9, "asymmetry": 0.02, "Vzz_axis": "towards a neighbouring Al", "isotope": "79Br", "quadrupole_coupling_size_MHz": 230, "highest_NQR_line_MHz": 115}}}, "ground_state": {"method": "r²SCAN+rVV10", "program": "dft", "energy_above_hull_meV_per_atom": 19, "magnetic_order": "none"}, "notes_on_the_results": {"notes": ["By Löwdin's projections, Br's p orbital along the axis of Vzz holds 1.61 electrons, and the two across it 1.89 each on average. These counts move charge from anions to cations, so they compare only between sites with like neighbours, and to about 0.03 electron. In our tests such counts followed large changes of a gradient, but not always those of about 10%.", "The remaining notes are on the crystal's structure and ground state.", "The crystal's relaxation moved far from the starting structure."]}, "run_times": {"this_property": ["r²SCAN+rVV10 single point with electric field gradients (6 atoms, 200 k-points): 36 s on 4 vCPUs (Intel Xeon).", "r²SCAN+rVV10 single point (6 atoms, 200 k-points): 42 s on 4 vCPUs (Intel Xeon).", "Together these used 5.2 vCPU-minutes."]}}